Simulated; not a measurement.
{"material": "amorphous Ti₀.₈Ca₀.₂O₁.₈ on GaN", "family": "amorphous insulators on GaN and silicon carbide", "design": {"channel": "GaN", "host": "Ti", "guest": "Ca", "share": 0.2, "nitrogen": 0}, "what": "one periodic stack of amorphous Ti₀.₈Ca₀.₂O₁.₈ and GaN(0001), with two interfaces", "formula": "Ca8Ga120Ti32H18N120O81", "method": "Quenched from the melt with the learned potential PET-MAD, and partly relaxed in r²SCAN with the channel's inner planes held. The barriers use this stack's line-up, HSE06 edges for the channel, and dielectric-dependent PBE0 edges for the vibrating glass. The channel is two mirrored halves, whose backs are capped with hydrogen and face each other across a gap.", "check_against_measurements": {"summary": "Barriers for holes were compared with 18 photoemission values from three groups, mostly of simple oxides on GaN. A change of insulator within one group's values was 0.63 eV off, against 1.03 eV for predicting no change, but among the metal oxides alone it was hardly better than predicting no change. Barriers for electrons failed the same check (1.6 eV off, no better than no change), and oxynitrides, the interface's own dipole and the other properties are unchecked.", "properties": {"barrier for holes": {"bar": "missed, with an error in a change of 0.63 eV, where 0.5 was allowed and predicting no change gives 1.03", "least_change_taken_as_resolved": "0.65 eV"}}, "failed": {"barrier for electrons": "an error in a change of 1.63 eV, against a bar of 0.50 and 1.60 for predicting no change"}}, "known_limit": "Against 12 measured cases on GaN and SiC, ten of this method's conduction edges were within about 0.8 eV, as often high as low. MgO's was about 3 eV too low, and that of an oxide of Al and Ti 1.5 eV too high. So a change in the barrier for electrons between insulators was no better than predicting none.", "caveats": ["By our own rule, a cell is partly crystallised if its cations' strongest Bragg peak is over half a perfect crystal's. Glassy ones have 0.15 to 0.4 of it, and some lie between.", "The hybrid's gaps of these glasses can miss those of real films by about 2 eV either way. Silica's is 9.9 eV against a measured 8.9 (Afanas'ev and Stesmans, 2000), and MgO's barriers on GaN are 2.3 eV for holes and 0.1 for electrons, against a measured 1.2 and 2.8 (Supardan and colleagues, 2019)."], "against_photoemission": "This very pair wasn't compared. In the check's TiO₂ on GaN, the insulator's conduction edge over the channel's valence edge is 0.53 eV above one group's measured value, and the barrier for holes is 0.34 eV above one group's measured value. This design may miss by another amount.", "quench_ps": 13.8, "partly_crystallised": false, "strongest_bragg_peak_of_the_cations": 0.257, "barriers_ev": {"electrons": 1.096, "holes": 0.672}, "r2scan_gap_at_one_k_point_ev": 2.345, "largest_force_left_ev_angstrom": 0.235, "structure_from_learned_potential": {"lattice_angstrom": [[9.567, 5.524, 0.0], [-9.567, 5.524, 0.0], [0.0, 0.0, 45.896]], "sites_fractional": [["Ga", 0.9977, 0.4976, 0.6118], ["Ga", 0.1603, 0.8273, 0.6102], ["Ga", 0.0003, 0.9962, 0.6085], ["Ga", 0.1666, 0.3327, 0.6119], ["Ga", 0.3285, 0.6648, 0.6111], ["Ga", 0.3354, 0.1657, 0.6125], ["Ga", 0.4978, 0.5015, 0.6113], ["Ga", 0.665, 0.8315, 0.6132], ["Ga", 0.4989, 0.9967, 0.6107], ["Ga", 0.6681, 0.3325, 0.611], ["Ga", 0.8282, 0.6647, 0.6117], ["Ga", 0.8323, 0.1619, 0.6116], ["N", 0.1635, 0.6633, 0.5964], ["N", 0.33, 0.9963, 0.5979], ["N", 0.1691, 0.1661, 0.598], ["N", 0.3308, 0.4995, 0.597], ["N", 0.4988, 0.8302, 0.5982], ["N", 0.4999, 0.3341, 0.598], ["N", 0.6641, 0.6669, 0.5973], ["N", 0.831, 0.9955, 0.597], ["N", 0.6671, 0.164, 0.5971], ["N", 0.8321, 0.4999, 0.5978], ["N", 0.9956, 0.8282, 0.5961], ["N", 0.9985, 0.33, 0.5979], ["Ga", 0.1663, 0.666, 0.5545], ["Ga", 0.3327, 0.9996, 0.555], ["Ga", 0.1677, 0.1673, 0.555], ["Ga", 0.3331, 0.5, 0.5548], ["Ga", 0.5002, 0.8326, 0.5552], ["Ga", 0.5, 0.3337, 0.5552], ["Ga", 0.6666, 0.6672, 0.555], ["Ga", 0.8322, 0.9991, 0.5547], ["Ga", 0.6672, 0.1664, 0.5548], ["Ga", 0.8335, 0.5004, 0.5551], ["Ga", 0.9992, 0.832, 0.5542], ["Ga", 0.9999, 0.3329, 0.5552], ["N", 0.0, 0.5, 0.5408], ["N", 0.1667, 0.8333, 0.5408], ["N", 0.0, 0.0, 0.5408], ["N", 0.1667, 0.3333, 0.5408], ["N", 0.3333, 0.6667, 0.5408], ["N", 0.3333, 0.1667, 0.5408], ["N", 0.5, 0.5, 0.5408], ["N", 0.6667, 0.8333, 0.5408], ["N", 0.5, 0.0, 0.5408], ["N", 0.6667, 0.3333, 0.5408], ["N", 0.8333, 0.6667, 0.5408], ["N", 0.8333, 0.1667, 0.5408], ["Ga", 0.0, 0.5, 0.4982], ["Ga", 0.1667, 0.8333, 0.4982], ["Ga", 0.0, 0.0, 0.4982], ["Ga", 0.1667, 0.3333, 0.4982], ["Ga", 0.3333, 0.6667, 0.4982], ["Ga", 0.3333, 0.1667, 0.4982], ["Ga", 0.5, 0.5, 0.4982], ["Ga", 0.6667, 0.8333, 0.4982], ["Ga", 0.5, 0.0, 0.4982], ["Ga", 0.6667, 0.3333, 0.4982], ["Ga", 0.8333, 0.6667, 0.4982], ["Ga", 0.8333, 0.1667, 0.4982], ["N", 0.1667, 0.6667, 0.4842], ["N", 0.3333, 1.0, 0.4842], ["N", 0.1667, 0.1667, 0.4842], ["N", 0.3333, 0.5, 0.4842], ["N", 0.5, 0.8333, 0.4842], ["N", 0.5, 0.3333, 0.4842], ["N", 0.6667, 0.6667, 0.4842], ["N", 0.8333, 1.0, 0.4842], ["N", 0.6667, 0.1667, 0.4842], ["N", 0.8333, 0.5, 0.4842], ["N", 0.0, 0.8333, 0.4842], ["N", 1.0, 0.3333, 0.4842], ["Ga", 0.1667, 0.6667, 0.4416], ["Ga", 0.3333, 1.0, 0.4416], ["Ga", 0.1667, 0.1667, 0.4416], ["Ga", 0.3333, 0.5, 0.4416], ["Ga", 0.5, 0.8333, 0.4416], ["Ga", 0.5, 0.3333, 0.4416], ["Ga", 0.6667, 0.6667, 0.4416], ["Ga", 0.8333, 1.0, 0.4416], ["Ga", 0.6667, 0.1667, 0.4416], ["Ga", 0.8333, 0.5, 0.4416], ["Ga", 0.0, 0.8333, 0.4416], ["Ga", 1.0, 0.3333, 0.4416], ["N", 0.0, 0.5, 0.4276], ["N", 0.1667, 0.8333, 0.4276], ["N", 0.0, 0.0, 0.4276], ["N", 0.1667, 0.3333, 0.4276], ["N", 0.3333, 0.6667, 0.4276], ["N", 0.3333, 0.1667, 0.4276], ["N", 0.5, 0.5, 0.4276], ["N", 0.6667, 0.8333, 0.4276], ["N", 0.5, 0.0, 0.4276], ["N", 0.6667, 0.3333, 0.4276], ["N", 0.8333, 0.6667, 0.4276], ["N", 0.8333, 0.1667, 0.4276], ["Ga", 0.0, 0.5, 0.385], ["Ga", 0.1667, 0.8333, 0.385], ["Ga", 0.0, 0.0, 0.385], ["Ga", 0.1667, 0.3333, 0.385], ["Ga", 0.3333, 0.6667, 0.385], ["Ga", 0.3333, 0.1667, 0.385], ["Ga", 0.5, 0.5, 0.385], ["Ga", 0.6667, 0.8333, 0.385], ["Ga", 0.5, 0.0, 0.385], ["Ga", 0.6667, 0.3333, 0.385], ["Ga", 0.8333, 0.6667, 0.385], ["Ga", 0.8333, 0.1667, 0.385], ["N", 0.1667, 0.6667, 0.371], ["N", 0.3333, 1.0, 0.371], ["N", 0.1667, 0.1667, 0.371], ["N", 0.3333, 0.5, 0.371], ["N", 0.5, 0.8333, 0.371], ["N", 0.5, 0.3333, 0.371], ["N", 0.6667, 0.6667, 0.371], ["N", 0.8333, 1.0, 0.371], ["N", 0.6667, 0.1667, 0.371], ["N", 0.8333, 0.5, 0.371], ["N", 0.0, 0.8333, 0.371], ["N", 1.0, 0.3333, 0.371], ["H", 0.3333, 1.0, 0.3488], ["H", 0.1667, 0.1667, 0.3488], ["H", 0.3333, 0.5, 0.3488], ["H", 0.5, 0.8333, 0.3488], ["H", 0.6667, 0.6667, 0.3488], ["H", 0.6667, 0.1667, 0.3488], ["H", 0.8333, 0.5, 0.3488], ["H", 0.0, 0.8333, 0.3488], ["H", 1.0, 0.3333, 0.3488], ["Ga", 0.9945, 0.4941, 0.9987], ["Ga", 0.1668, 0.8326, 0.002], ["Ga", 0.9995, 0.9969, 0.9999], ["Ga", 0.1645, 0.3313, 0.0004], ["Ga", 0.3252, 0.6625, 0.0032], ["Ga", 0.3309, 0.1669, 0.0018], ["Ga", 0.4959, 0.4999, 0.9992], ["Ga", 0.6556, 0.8279, 0.9966], ["Ga", 0.4946, 0.0024, 0.9975], ["Ga", 0.6651, 0.3372, 0.9999], ["Ga", 0.835, 0.672, 0.9978], ["Ga", 0.835, 0.162, 0.9996], ["N", 0.157, 0.6606, 0.0147], ["N", 0.3332, 0.0021, 0.0147], ["N", 0.1629, 0.1642, 0.0147], ["N", 0.3307, 0.4965, 0.0149], ["N", 0.4946, 0.8361, 0.013], ["N", 0.4987, 0.3358, 0.0145], ["N", 0.6644, 0.666, 0.012], ["N", 0.8262, 0.9896, 0.013], ["N", 0.6671, 0.167, 0.0117], ["N", 0.8323, 0.5039, 0.0126], ["N", 0.9989, 0.8318, 0.0141], ["N", 0.9983, 0.3311, 0.014], ["Ga", 0.1646, 0.6653, 0.057], ["Ga", 0.3342, 0.0005, 0.0569], ["Ga", 0.166, 0.1662, 0.0568], ["Ga", 0.3333, 0.4987, 0.057], ["Ga", 0.5005, 0.8349, 0.056], ["Ga", 0.5002, 0.3343, 0.0567], ["Ga", 0.6667, 0.667, 0.0554], ["Ga", 0.832, 0.9978, 0.0558], ["Ga", 0.6667, 0.1664, 0.0555], ["Ga", 0.8337, 0.5013, 0.0558], ["Ga", 0.9994, 0.833, 0.0565], ["Ga", 0.0001, 0.3333, 0.0564], ["N", 0.0, 0.5, 0.0705], ["N", 0.1667, 0.8333, 0.0705], ["N", 0.0, 0.0, 0.0705], ["N", 0.1667, 0.3333, 0.0705], ["N", 0.3333, 0.6667, 0.0705], ["N", 0.3333, 0.1667, 0.0705], ["N", 0.5, 0.5, 0.0705], ["N", 0.6667, 0.8333, 0.0705], ["N", 0.5, 0.0, 0.0705], ["N", 0.6667, 0.3333, 0.0705], ["N", 0.8333, 0.6667, 0.0705], ["N", 0.8333, 0.1667, 0.0705], ["Ga", 0.0, 0.5, 0.1132], ["Ga", 0.1667, 0.8333, 0.1132], ["Ga", 0.0, 0.0, 0.1132], ["Ga", 0.1667, 0.3333, 0.1132], ["Ga", 0.3333, 0.6667, 0.1132], ["Ga", 0.3333, 0.1667, 0.1132], ["Ga", 0.5, 0.5, 0.1132], ["Ga", 0.6667, 0.8333, 0.1132], ["Ga", 0.5, 0.0, 0.1132], ["Ga", 0.6667, 0.3333, 0.1132], ["Ga", 0.8333, 0.6667, 0.1132], ["Ga", 0.8333, 0.1667, 0.1132], ["N", 0.1667, 0.6667, 0.1271], ["N", 0.3333, 1.0, 0.1271], ["N", 0.1667, 0.1667, 0.1271], ["N", 0.3333, 0.5, 0.1271], ["N", 0.5, 0.8333, 0.1271], ["N", 0.5, 0.3333, 0.1271], ["N", 0.6667, 0.6667, 0.1271], ["N", 0.8333, 1.0, 0.1271], ["N", 0.6667, 0.1667, 0.1271], ["N", 0.8333, 0.5, 0.1271], ["N", 0.0, 0.8333, 0.1271], ["N", 1.0, 0.3333, 0.1271], ["Ga", 0.1667, 0.6667, 0.1698], ["Ga", 0.3333, 1.0, 0.1698], ["Ga", 0.1667, 0.1667, 0.1698], ["Ga", 0.3333, 0.5, 0.1698], ["Ga", 0.5, 0.8333, 0.1698], ["Ga", 0.5, 0.3333, 0.1698], ["Ga", 0.6667, 0.6667, 0.1698], ["Ga", 0.8333, 1.0, 0.1698], ["Ga", 0.6667, 0.1667, 0.1698], ["Ga", 0.8333, 0.5, 0.1698], ["Ga", 0.0, 0.8333, 0.1698], ["Ga", 1.0, 0.3333, 0.1698], ["N", 0.0, 0.5, 0.1837], ["N", 0.1667, 0.8333, 0.1837], ["N", 0.0, 0.0, 0.1837], ["N", 0.1667, 0.3333, 0.1837], ["N", 0.3333, 0.6667, 0.1837], ["N", 0.3333, 0.1667, 0.1837], ["N", 0.5, 0.5, 0.1837], ["N", 0.6667, 0.8333, 0.1837], ["N", 0.5, 0.0, 0.1837], ["N", 0.6667, 0.3333, 0.1837], ["N", 0.8333, 0.6667, 0.1837], ["N", 0.8333, 0.1667, 0.1837], ["Ga", 0.0, 0.5, 0.2264], ["Ga", 0.1667, 0.8333, 0.2264], ["Ga", 0.0, 0.0, 0.2264], ["Ga", 0.1667, 0.3333, 0.2264], ["Ga", 0.3333, 0.6667, 0.2264], ["Ga", 0.3333, 0.1667, 0.2264], ["Ga", 0.5, 0.5, 0.2264], ["Ga", 0.6667, 0.8333, 0.2264], ["Ga", 0.5, 0.0, 0.2264], ["Ga", 0.6667, 0.3333, 0.2264], ["Ga", 0.8333, 0.6667, 0.2264], ["Ga", 0.8333, 0.1667, 0.2264], ["N", 0.1667, 0.6667, 0.2403], ["N", 0.3333, 1.0, 0.2403], ["N", 0.1667, 0.1667, 0.2403], ["N", 0.3333, 0.5, 0.2403], ["N", 0.5, 0.8333, 0.2403], ["N", 0.5, 0.3333, 0.2403], ["N", 0.6667, 0.6667, 0.2403], ["N", 0.8333, 1.0, 0.2403], ["N", 0.6667, 0.1667, 0.2403], ["N", 0.8333, 0.5, 0.2403], ["N", 0.0, 0.8333, 0.2403], ["N", 1.0, 0.3333, 0.2403], ["H", 0.3333, 1.0, 0.2625], ["H", 0.1667, 0.1667, 0.2625], ["H", 0.3333, 0.5, 0.2625], ["H", 0.5, 0.8333, 0.2625], ["H", 0.6667, 0.6667, 0.2625], ["H", 0.6667, 0.1667, 0.2625], ["H", 0.8333, 0.5, 0.2625], ["H", 0.0, 0.8333, 0.2625], ["H", 1.0, 0.3333, 0.2625], ["Ti", 0.249, 0.7509, 0.8262], ["Ti", 0.4452, 0.5293, 0.7335], ["O", 0.9508, 0.2481, 0.9113], ["O", 0.8375, 0.8279, 0.6965], ["Ca", 0.6595, 0.0941, 0.8749], ["Ti", 0.8638, 0.9898, 0.6687], ["O", 0.5486, 0.9071, 0.7504], ["O", 0.8298, 0.6726, 0.7935], ["O", 0.6898, 0.2254, 0.9162], ["Ti", 0.6421, 0.6558, 0.6781], ["O", 0.3719, 0.0525, 0.9078], ["Ti", 0.5347, 0.2032, 0.9362], ["O", 0.1573, 0.1194, 0.7359], ["O", 0.8682, 0.7572, 0.896], ["O", 0.5575, 0.1523, 0.8383], ["O", 0.6277, 0.8162, 0.8057], ["O", 0.0011, 0.9792, 0.649], ["O", 0.3772, 0.2617, 0.8576], ["Ti", 0.9111, 0.9393, 0.8709], ["O", 0.4038, 0.7059, 0.853], ["Ca", 0.4871, 0.871, 0.6927], ["O", 0.1337, 0.0238, 0.8694], ["O", 0.2919, 0.6228, 0.9644], ["O", 0.3094, 0.5521, 0.7498], ["O", 0.1135, 0.6478, 0.7508], ["O", 0.9719, 0.1008, 0.6982], ["O", 0.584, 0.1624, 0.7725], ["O", 0.3044, 0.6616, 0.6515], ["O", 0.5018, 0.0053, 0.651], ["Ti", 0.9665, 0.8426, 0.9302], ["O", 0.195, 0.3433, 0.6518], ["O", 0.2004, 0.216, 0.912], ["O", 0.0017, 0.491, 0.6516], ["O", 0.8508, 0.5136, 0.91], ["Ca", 0.9523, 0.3069, 0.6859], ["O", 0.8045, 0.1139, 0.7923], ["O", 0.106, 0.8078, 0.9121], ["O", 0.362, 0.1649, 0.653], ["O", 0.9517, 0.4409, 0.9598], ["Ti", 0.8884, 0.3806, 0.9247], ["O", 0.4097, 0.3729, 0.7541], ["O", 0.8762, 0.1387, 0.9618], ["Ti", 0.0007, 0.2994, 0.8728], ["O", 0.7448, 0.3944, 0.7334], ["O", 0.5955, 0.7897, 0.9576], ["Ti", 0.0087, 0.1466, 0.9389], ["O", 0.3504, 0.2032, 0.8005], ["O", 0.3548, 0.1976, 0.9617], ["O", 0.5526, 0.1271, 0.7049], ["O", 0.6641, 0.306, 0.6507], ["Ti", 0.453, 0.9747, 0.7729], ["Ti", 0.9858, 0.9604, 0.7281], ["Ca", 0.166, 0.1924, 0.8311], ["O", 0.6582, 0.4197, 0.8188], ["O", 0.1921, 0.8394, 0.9629], ["Ca", 0.2034, 0.1708, 0.6844], ["O", 0.473, 0.0258, 0.9568], ["O", 0.1998, 0.596, 0.8053], ["O", 0.8536, 0.9713, 0.7527], ["O", 0.0837, 0.0318, 0.7935], ["Ti", 0.9997, 0.6436, 0.8861], ["O", 0.1327, 0.8087, 0.8122], ["O", 0.3018, 0.9399, 0.7515], ["Ti", 0.0036, 0.8521, 0.8004], ["O", 0.9038, 0.8403, 0.8365], ["O", 0.1796, 0.7031, 0.8647], ["Ti", 0.5885, 0.7618, 0.8435], ["O", 0.1631, 0.5046, 0.6945], ["O", 0.9651, 0.3761, 0.7745], ["O", 0.6468, 0.3507, 0.96], ["O", 0.1052, 0.9267, 0.7001], ["O", 0.8335, 0.1994, 0.7313], ["O", 0.4756, 0.3202, 0.9149], ["Ti", 0.2516, 0.2198, 0.7683], ["Ti", 0.2623, 0.5839, 0.8803], ["O", 0.3672, 0.7812, 0.9165], ["Ti", 0.1426, 0.6359, 0.6744], ["Ca", 0.7787, 0.2939, 0.8106], ["Ti", 0.6687, 0.8544, 0.7674], ["O", 0.3648, 0.5474, 0.9073], ["O", 0.9357, 0.9898, 0.9119], ["Ti", 0.6779, 0.221, 0.7362], ["O", 0.4954, 0.5358, 0.6508], ["O", 0.6242, 0.6213, 0.8478], ["Ti", 0.1478, 0.5231, 0.7692], ["O", 0.8527, 0.288, 0.8563], ["O", 0.0283, 0.9983, 0.9595], ["Ti", 0.3188, 0.5016, 0.6746], ["O", 0.1336, 0.2826, 0.7791], ["O", 0.4717, 0.5029, 0.9576], ["O", 0.6146, 0.6868, 0.7519], ["O", 0.1107, 0.7819, 0.649], ["Ti", 0.9279, 0.1908, 0.7661], ["O", 0.8488, 0.7074, 0.9567], ["O", 0.8061, 0.672, 0.6519], ["Ti", 0.5194, 0.1631, 0.6676], ["Ti", 0.4903, 0.2598, 0.8281], ["Ti", 0.4286, 0.6736, 0.94], ["Ti", 0.7682, 0.6077, 0.8302], ["Ti", 0.3394, 0.3273, 0.9405], ["O", 0.1691, 0.302, 0.9601], ["Ti", 0.9783, 0.7817, 0.6749], ["O", 0.9991, 0.8258, 0.7507], ["O", 0.4072, 0.8913, 0.8079], ["O", 0.9926, 0.6578, 0.698], ["Ti", 0.2981, 0.8871, 0.9312], ["O", 0.2627, 0.7919, 0.7003], ["O", 0.715, 0.9044, 0.8669], ["Ca", 0.6747, 0.5434, 0.9263], ["O", 0.4828, 0.6628, 0.6966], ["O", 0.6291, 0.5468, 0.7062], ["O", 0.974, 0.1279, 0.8592], ["O", 0.6786, 0.8455, 0.6545], ["Ca", 0.787, 0.6067, 0.7441], ["O", 0.9013, 0.5971, 0.8522], ["O", 0.0571, 0.5003, 0.8969], ["O", 0.8481, 0.136, 0.6513], ["Ti", 0.156, 0.8058, 0.7296], ["O", 0.3332, 0.3957, 0.7021], ["O", 0.1831, 0.4215, 0.8588], ["Ti", 0.2865, 0.1444, 0.8886]]}, "structure_after_r2scan": {"lattice_angstrom": [[9.567, 5.524, 0.0], [-9.567, 5.524, 0.0], [0.0, 0.0, 45.896]], "sites_fractional": [["Ga", 0.0017, 0.5024, 0.6125], ["Ga", 0.1637, 0.8315, 0.6104], ["Ga", 0.0037, 0.9994, 0.6081], ["Ga", 0.1693, 0.3373, 0.6122], ["Ga", 0.3324, 0.6702, 0.6116], ["Ga", 0.34, 0.1695, 0.6131], ["Ga", 0.5009, 0.5046, 0.6111], ["Ga", 0.6672, 0.8341, 0.6126], ["Ga", 0.5026, 0.0017, 0.6113], ["Ga", 0.6712, 0.3362, 0.6104], ["Ga", 0.8319, 0.6679, 0.6116], ["Ga", 0.8346, 0.1656, 0.611], ["N", 0.1669, 0.6673, 0.5968], ["N", 0.3335, 0.0001, 0.5982], ["N", 0.1729, 0.1705, 0.5984], ["N", 0.3337, 0.5038, 0.5974], ["N", 0.5019, 0.8349, 0.5982], ["N", 0.5027, 0.3373, 0.5979], ["N", 0.6674, 0.6697, 0.5972], ["N", 0.8341, 0.9986, 0.5969], ["N", 0.6694, 0.1674, 0.597], ["N", 0.8363, 0.5036, 0.5978], ["N", 0.9986, 0.8311, 0.5961], ["N", 0.0012, 0.3345, 0.5981], ["Ga", 0.1666, 0.6664, 0.5548], ["Ga", 0.3333, 0.0002, 0.5552], ["Ga", 0.1686, 0.1682, 0.5552], ["Ga", 0.3333, 0.5007, 0.555], ["Ga", 0.5004, 0.8334, 0.5552], ["Ga", 0.5002, 0.334, 0.5551], ["Ga", 0.667, 0.6675, 0.5549], ["Ga", 0.8325, 0.9994, 0.5546], ["Ga", 0.6672, 0.1666, 0.5547], ["Ga", 0.8343, 0.5009, 0.5551], ["Ga", 0.9995, 0.8322, 0.5541], ["Ga", 0.0004, 0.3338, 0.5553], ["N", 0.0, 0.5, 0.5408], ["N", 0.1667, 0.8333, 0.5408], ["N", 0.0, 0.0, 0.5408], ["N", 0.1667, 0.3333, 0.5408], ["N", 0.3333, 0.6667, 0.5408], ["N", 0.3333, 0.1667, 0.5408], ["N", 0.5, 0.5, 0.5408], ["N", 0.6667, 0.8333, 0.5408], ["N", 0.5, 0.0, 0.5408], ["N", 0.6667, 0.3333, 0.5408], ["N", 0.8333, 0.6667, 0.5408], ["N", 0.8333, 0.1667, 0.5408], ["Ga", 0.0, 0.5, 0.4982], ["Ga", 0.1667, 0.8333, 0.4982], ["Ga", 0.0, 0.0, 0.4982], ["Ga", 0.1667, 0.3333, 0.4982], ["Ga", 0.3333, 0.6667, 0.4982], ["Ga", 0.3333, 0.1667, 0.4982], ["Ga", 0.5, 0.5, 0.4982], ["Ga", 0.6667, 0.8333, 0.4982], ["Ga", 0.5, 0.0, 0.4982], ["Ga", 0.6667, 0.3333, 0.4982], ["Ga", 0.8333, 0.6667, 0.4982], ["Ga", 0.8333, 0.1667, 0.4982], ["N", 0.1667, 0.6667, 0.4842], ["N", 0.3333, 1.0, 0.4842], ["N", 0.1667, 0.1667, 0.4842], ["N", 0.3333, 0.5, 0.4842], ["N", 0.5, 0.8333, 0.4842], ["N", 0.5, 0.3333, 0.4842], ["N", 0.6667, 0.6667, 0.4842], ["N", 0.8333, 1.0, 0.4842], ["N", 0.6667, 0.1667, 0.4842], ["N", 0.8333, 0.5, 0.4842], ["N", 0.0, 0.8333, 0.4842], ["N", 1.0, 0.3333, 0.4842], ["Ga", 0.1667, 0.6667, 0.4416], ["Ga", 0.3333, 1.0, 0.4416], ["Ga", 0.1667, 0.1667, 0.4416], ["Ga", 0.3333, 0.5, 0.4416], ["Ga", 0.5, 0.8333, 0.4416], ["Ga", 0.5, 0.3333, 0.4416], ["Ga", 0.6667, 0.6667, 0.4416], ["Ga", 0.8333, 1.0, 0.4416], ["Ga", 0.6667, 0.1667, 0.4416], ["Ga", 0.8333, 0.5, 0.4416], ["Ga", 0.0, 0.8333, 0.4416], ["Ga", 1.0, 0.3333, 0.4416], ["N", 0.0, 0.5, 0.4276], ["N", 0.1667, 0.8333, 0.4276], ["N", 0.0, 0.0, 0.4276], ["N", 0.1667, 0.3333, 0.4276], ["N", 0.3333, 0.6667, 0.4276], ["N", 0.3333, 0.1667, 0.4276], ["N", 0.5, 0.5, 0.4276], ["N", 0.6667, 0.8333, 0.4276], ["N", 0.5, 0.0, 0.4276], ["N", 0.6667, 0.3333, 0.4276], ["N", 0.8333, 0.6667, 0.4276], ["N", 0.8333, 0.1667, 0.4276], ["Ga", 0.0, 0.5, 0.385], ["Ga", 0.1667, 0.8333, 0.385], ["Ga", 0.0, 0.0, 0.385], ["Ga", 0.1667, 0.3333, 0.385], ["Ga", 0.3333, 0.6667, 0.385], ["Ga", 0.3333, 0.1667, 0.385], ["Ga", 0.5, 0.5, 0.385], ["Ga", 0.6667, 0.8333, 0.385], ["Ga", 0.5, 0.0, 0.385], ["Ga", 0.6667, 0.3333, 0.385], ["Ga", 0.8333, 0.6667, 0.385], ["Ga", 0.8333, 0.1667, 0.385], ["N", 0.1667, 0.6667, 0.371], ["N", 0.3333, 1.0, 0.371], ["N", 0.1667, 0.1667, 0.371], ["N", 0.3333, 0.5, 0.371], ["N", 0.5, 0.8333, 0.371], ["N", 0.5, 0.3333, 0.371], ["N", 0.6667, 0.6667, 0.371], ["N", 0.8333, 1.0, 0.371], ["N", 0.6667, 0.1667, 0.371], ["N", 0.8333, 0.5, 0.371], ["N", 0.0, 0.8333, 0.371], ["N", 1.0, 0.3333, 0.371], ["H", 0.3333, 1.0, 0.3488], ["H", 0.1667, 0.1667, 0.3488], ["H", 0.3333, 0.5, 0.3488], ["H", 0.5, 0.8333, 0.3488], ["H", 0.6667, 0.6667, 0.3488], ["H", 0.6667, 0.1667, 0.3488], ["H", 0.8333, 0.5, 0.3488], ["H", 0.0, 0.8333, 0.3488], ["H", 1.0, 0.3333, 0.3488], ["Ga", 0.9974, 0.4958, 0.9997], ["Ga", 0.1664, 0.8326, 0.0019], ["Ga", 0.9987, 0.9976, 0.9998], ["Ga", 0.1646, 0.3304, 0.0005], ["Ga", 0.3276, 0.6618, 0.0025], ["Ga", 0.3326, 0.1663, 0.0026], ["Ga", 0.4987, 0.5007, 0.9999], ["Ga", 0.6585, 0.8293, 0.9973], ["Ga", 0.4943, 0.9996, 0.9981], ["Ga", 0.6689, 0.3344, 0.9995], ["Ga", 0.8363, 0.6714, 0.9987], ["Ga", 0.8364, 0.1637, 0.9988], ["N", 0.1609, 0.6625, 0.0146], ["N", 0.3335, 0.0007, 0.0149], ["N", 0.164, 0.1637, 0.0147], ["N", 0.3314, 0.4953, 0.0149], ["N", 0.4957, 0.8345, 0.0133], ["N", 0.5034, 0.3358, 0.0141], ["N", 0.666, 0.6673, 0.0127], ["N", 0.828, 0.9935, 0.0128], ["N", 0.6671, 0.1644, 0.012], ["N", 0.8328, 0.5023, 0.0132], ["N", 0.0002, 0.834, 0.0144], ["N", 0.9994, 0.3303, 0.0143], ["Ga", 0.1653, 0.6656, 0.0569], ["Ga", 0.334, 0.0001, 0.057], ["Ga", 0.1658, 0.1661, 0.0568], ["Ga", 0.3331, 0.4987, 0.057], ["Ga", 0.5003, 0.8345, 0.056], ["Ga", 0.5013, 0.3345, 0.0565], ["Ga", 0.6669, 0.6672, 0.0557], ["Ga", 0.8322, 0.9987, 0.0557], ["Ga", 0.6667, 0.166, 0.0556], ["Ga", 0.8334, 0.5008, 0.056], ["Ga", 0.9997, 0.8335, 0.0566], ["Ga", 0.0, 0.3329, 0.0565], ["N", 0.0, 0.5, 0.0705], ["N", 0.1667, 0.8333, 0.0705], ["N", 0.0, 0.0, 0.0705], ["N", 0.1667, 0.3333, 0.0705], ["N", 0.3333, 0.6667, 0.0705], ["N", 0.3333, 0.1667, 0.0705], ["N", 0.5, 0.5, 0.0705], ["N", 0.6667, 0.8333, 0.0705], ["N", 0.5, 0.0, 0.0705], ["N", 0.6667, 0.3333, 0.0705], ["N", 0.8333, 0.6667, 0.0705], ["N", 0.8333, 0.1667, 0.0705], ["Ga", 0.0, 0.5, 0.1132], ["Ga", 0.1667, 0.8333, 0.1132], ["Ga", 0.0, 0.0, 0.1132], ["Ga", 0.1667, 0.3333, 0.1132], ["Ga", 0.3333, 0.6667, 0.1132], ["Ga", 0.3333, 0.1667, 0.1132], ["Ga", 0.5, 0.5, 0.1132], ["Ga", 0.6667, 0.8333, 0.1132], ["Ga", 0.5, 0.0, 0.1132], ["Ga", 0.6667, 0.3333, 0.1132], ["Ga", 0.8333, 0.6667, 0.1132], ["Ga", 0.8333, 0.1667, 0.1132], ["N", 0.1667, 0.6667, 0.1271], ["N", 0.3333, 1.0, 0.1271], ["N", 0.1667, 0.1667, 0.1271], ["N", 0.3333, 0.5, 0.1271], ["N", 0.5, 0.8333, 0.1271], ["N", 0.5, 0.3333, 0.1271], ["N", 0.6667, 0.6667, 0.1271], ["N", 0.8333, 1.0, 0.1271], ["N", 0.6667, 0.1667, 0.1271], ["N", 0.8333, 0.5, 0.1271], ["N", 0.0, 0.8333, 0.1271], ["N", 1.0, 0.3333, 0.1271], ["Ga", 0.1667, 0.6667, 0.1698], ["Ga", 0.3333, 1.0, 0.1698], ["Ga", 0.1667, 0.1667, 0.1698], ["Ga", 0.3333, 0.5, 0.1698], ["Ga", 0.5, 0.8333, 0.1698], ["Ga", 0.5, 0.3333, 0.1698], ["Ga", 0.6667, 0.6667, 0.1698], ["Ga", 0.8333, 1.0, 0.1698], ["Ga", 0.6667, 0.1667, 0.1698], ["Ga", 0.8333, 0.5, 0.1698], ["Ga", 0.0, 0.8333, 0.1698], ["Ga", 1.0, 0.3333, 0.1698], ["N", 0.0, 0.5, 0.1837], ["N", 0.1667, 0.8333, 0.1837], ["N", 0.0, 0.0, 0.1837], ["N", 0.1667, 0.3333, 0.1837], ["N", 0.3333, 0.6667, 0.1837], ["N", 0.3333, 0.1667, 0.1837], ["N", 0.5, 0.5, 0.1837], ["N", 0.6667, 0.8333, 0.1837], ["N", 0.5, 0.0, 0.1837], ["N", 0.6667, 0.3333, 0.1837], ["N", 0.8333, 0.6667, 0.1837], ["N", 0.8333, 0.1667, 0.1837], ["Ga", 0.0, 0.5, 0.2264], ["Ga", 0.1667, 0.8333, 0.2264], ["Ga", 0.0, 0.0, 0.2264], ["Ga", 0.1667, 0.3333, 0.2264], ["Ga", 0.3333, 0.6667, 0.2264], ["Ga", 0.3333, 0.1667, 0.2264], ["Ga", 0.5, 0.5, 0.2264], ["Ga", 0.6667, 0.8333, 0.2264], ["Ga", 0.5, 0.0, 0.2264], ["Ga", 0.6667, 0.3333, 0.2264], ["Ga", 0.8333, 0.6667, 0.2264], ["Ga", 0.8333, 0.1667, 0.2264], ["N", 0.1667, 0.6667, 0.2403], ["N", 0.3333, 1.0, 0.2403], ["N", 0.1667, 0.1667, 0.2403], ["N", 0.3333, 0.5, 0.2403], ["N", 0.5, 0.8333, 0.2403], ["N", 0.5, 0.3333, 0.2403], ["N", 0.6667, 0.6667, 0.2403], ["N", 0.8333, 1.0, 0.2403], ["N", 0.6667, 0.1667, 0.2403], ["N", 0.8333, 0.5, 0.2403], ["N", 0.0, 0.8333, 0.2403], ["N", 1.0, 0.3333, 0.2403], ["H", 0.3333, 1.0, 0.2625], ["H", 0.1667, 0.1667, 0.2625], ["H", 0.3333, 0.5, 0.2625], ["H", 0.5, 0.8333, 0.2625], ["H", 0.6667, 0.6667, 0.2625], ["H", 0.6667, 0.1667, 0.2625], ["H", 0.8333, 0.5, 0.2625], ["H", 0.0, 0.8333, 0.2625], ["H", 1.0, 0.3333, 0.2625], ["Ti", 0.2818, 0.7798, 0.8258], ["Ti", 0.4627, 0.5152, 0.7313], ["O", 0.9444, 0.2584, 0.9091], ["O", 0.8392, 0.8307, 0.6955], ["Ca", 0.7263, 0.1381, 0.8702], ["Ti", 0.8641, 0.9945, 0.6671], ["O", 0.5323, 0.89, 0.7468], ["O", 0.8597, 0.6949, 0.794], ["O", 0.663, 0.1921, 0.9133], ["Ti", 0.6541, 0.6586, 0.6774], ["O", 0.3549, 0.048, 0.9099], ["Ti", 0.5259, 0.1816, 0.9351], ["O", 0.1131, 0.1511, 0.7425], ["O", 0.8221, 0.7354, 0.9042], ["O", 0.6084, 0.1843, 0.8362], ["O", 0.6459, 0.8453, 0.8026], ["O", 0.0055, 0.9845, 0.6487], ["O", 0.4165, 0.2838, 0.8597], ["Ti", 0.9515, 0.9941, 0.8667], ["O", 0.4406, 0.752, 0.8519], ["Ca", 0.495, 0.869, 0.6895], ["O", 0.158, 0.0574, 0.8667], ["O", 0.3062, 0.6282, 0.9636], ["O", 0.3389, 0.5597, 0.7485], ["O", 0.1751, 0.7134, 0.7518], ["O", 0.9705, 0.1025, 0.6966], ["O", 0.6289, 0.1601, 0.7707], ["O", 0.3195, 0.6791, 0.6522], ["O", 0.5154, 0.02, 0.6516], ["Ti", 0.947, 0.8316, 0.9293], ["O", 0.192, 0.3539, 0.6524], ["O", 0.2128, 0.2359, 0.9113], ["O", 0.0171, 0.5087, 0.6523], ["O", 0.8688, 0.4838, 0.9097], ["Ca", 0.9814, 0.3208, 0.6834], ["O", 0.8934, 0.1726, 0.7918], ["O", 0.0909, 0.794, 0.9109], ["O", 0.3718, 0.175, 0.6535], ["O", 0.9654, 0.4501, 0.9611], ["Ti", 0.8523, 0.3445, 0.9333], ["O", 0.4199, 0.3525, 0.7486], ["O", 0.8696, 0.1646, 0.9589], ["Ti", 0.0424, 0.3514, 0.8737], ["O", 0.7813, 0.4193, 0.7483], ["O", 0.609, 0.801, 0.9581], ["Ti", 0.0069, 0.154, 0.9375], ["O", 0.3977, 0.2402, 0.8015], ["O", 0.3556, 0.1942, 0.9627], ["O", 0.593, 0.1703, 0.7052], ["O", 0.6735, 0.3199, 0.6502], ["Ti", 0.4696, 0.9919, 0.7686], ["Ti", 0.9806, 0.9761, 0.7286], ["Ca", 0.2173, 0.2533, 0.8321], ["O", 0.6954, 0.4501, 0.821], ["O", 0.1804, 0.8415, 0.9625], ["Ca", 0.2058, 0.1788, 0.6823], ["O", 0.4644, 0.013, 0.9574], ["O", 0.2519, 0.6316, 0.8051], ["O", 0.8271, 0.9436, 0.7498], ["O", 0.1341, 0.0595, 0.7957], ["Ti", 0.0285, 0.6356, 0.8866], ["O", 0.1488, 0.8188, 0.8127], ["O", 0.3284, 0.0031, 0.7485], ["Ti", 0.032, 0.8758, 0.8004], ["O", 0.9307, 0.8675, 0.8357], ["O", 0.2041, 0.721, 0.8635], ["Ti", 0.6198, 0.7976, 0.841], ["O", 0.1823, 0.529, 0.6956], ["O", 0.0348, 0.4279, 0.7709], ["O", 0.6754, 0.3288, 0.9583], ["O", 0.1131, 0.9532, 0.701], ["O", 0.8814, 0.2402, 0.7311], ["O", 0.4795, 0.3156, 0.917], ["Ti", 0.2713, 0.2218, 0.7711], ["Ti", 0.3046, 0.615, 0.8792], ["O", 0.3696, 0.7867, 0.9164], ["Ti", 0.1545, 0.6558, 0.6755], ["Ca", 0.8218, 0.3329, 0.8048], ["Ti", 0.6509, 0.8327, 0.7637], ["O", 0.4122, 0.5815, 0.9056], ["O", 0.9567, 0.0032, 0.9079], ["Ti", 0.7226, 0.2515, 0.7366], ["O", 0.5013, 0.5399, 0.6506], ["O", 0.6476, 0.6522, 0.845], ["Ti", 0.2057, 0.58, 0.7672], ["O", 0.9143, 0.3523, 0.8522], ["O", 0.9986, 0.0008, 0.9593], ["Ti", 0.331, 0.516, 0.6744], ["O", 0.1976, 0.3203, 0.7852], ["O", 0.4794, 0.4985, 0.9588], ["O", 0.6177, 0.662, 0.7538], ["O", 0.1206, 0.7982, 0.6496], ["Ti", 0.0062, 0.2476, 0.7642], ["O", 0.851, 0.697, 0.9587], ["O", 0.8168, 0.6787, 0.6519], ["Ti", 0.5343, 0.1789, 0.6682], ["Ti", 0.5317, 0.2874, 0.8296], ["Ti", 0.4458, 0.6916, 0.939], ["Ti", 0.7983, 0.6402, 0.8312], ["Ti", 0.3448, 0.3276, 0.9421], ["O", 0.1656, 0.2972, 0.9602], ["Ti", 0.9877, 0.7985, 0.675], ["O", 0.0237, 0.8579, 0.7515], ["O", 0.4257, 0.9263, 0.8046], ["O", 0.0072, 0.6807, 0.6992], ["Ti", 0.2873, 0.881, 0.9312], ["O", 0.2789, 0.8233, 0.6985], ["O", 0.7498, 0.9426, 0.8628], ["Ca", 0.6862, 0.5315, 0.9267], ["O", 0.4974, 0.6658, 0.6962], ["O", 0.6395, 0.5453, 0.7055], ["O", 0.0069, 0.1716, 0.8572], ["O", 0.68, 0.8477, 0.6539], ["Ca", 0.8125, 0.631, 0.7444], ["O", 0.9211, 0.6273, 0.8567], ["O", 0.1182, 0.5257, 0.8963], ["O", 0.8529, 0.1429, 0.6506], ["Ti", 0.1857, 0.8544, 0.729], ["O", 0.3357, 0.3978, 0.7002], ["O", 0.2288, 0.4493, 0.8583], ["Ti", 0.3051, 0.1658, 0.8887]]}, "definitions": "The barrier for holes is the channel's valence edge less the insulator's, and that for electrons is the insulator's conduction edge less the channel's. By our own rule, the glass's valence edge passes over one filled level for every 20 anions, which in oxides usually puts it 0.2 to 0.7 eV under the highest, and with nitrogen can put it further. Its conduction edge passes over up to as many empty levels that are spread over fewer than ten atoms.", "run_times": ["r²SCAN and HSE06 on the channel's crystal (4 atoms): 11 s on 16 vCPUs (Intel Xeon).", "melt, quench and vibrations of the glass with PET-MAD, 6 runs (112 atoms): 832 to 1,968 s each on 4 vCPUs (AMD EPYC, Intel Xeon).", "r²SCAN relaxation of the glass in the DFT code, 6 runs (112 atoms): 443 to 1,408 s each on 16 vCPUs (Intel Xeon).", "levels of the glass in the DFT code, once with HSE06 and twice with dielectric-dependent PBE0, 6 runs (112 atoms): 625 to 1,072 s each on 16 vCPUs (Intel Xeon).", "melt and quench of the insulator on the channel with PET-MAD, 10 runs (289 atoms): 631 to 1,719 s each on 16 vCPUs (AMD EPYC, Intel Xeon).", "r²SCAN relaxation of the stack in the DFT code, 10 runs (379 atoms): 411 to 1,084 s each on 16 vCPUs (Intel Xeon)."]}